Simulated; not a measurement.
{"formula": "Sr3Ni4Si4", "space_group": "Immm", "property": "electric field gradients and quadrupole couplings", "method": {"name": "r²SCAN", "program": "our DFT code", "known_error": "In our tests on 74 crystals, 83 quadrupole couplings of various elements lay typically 10% from the measured ones, and within 25% four times in five, though small ones can be far off."}, "notes": ["The gradients are for atoms at rest. Vzz is the tensor's principal value of largest size. A coupling is the size of eQVzz/h, for the isotope's tabulated quadrupole moment Q (Stone, IAEA, INDC(NDS)-0833, 2021). A site's number counts its element's sites in the structure's order."], "caution": "Some of these results are doubtful; see the notes after them.", "values": {"sites": {"Sr1": {"Vzz_1e21_V_per_m2": -3.4, "asymmetry": 0.12, "isotope": "87Sr", "quadrupole_coupling_size_MHz": 25.1, "highest_NQR_line_MHz": 4.17}, "Sr2": {"Vzz_1e21_V_per_m2": 2.42, "asymmetry": 0.95, "isotope": "87Sr", "quadrupole_coupling_size_MHz": 17.9, "highest_NQR_line_MHz": 2.75}, "Ni1": {"Vzz_1e21_V_per_m2": 1.19, "asymmetry": 0.84, "Vzz_axis": "along c", "isotope": "61Ni", "quadrupole_coupling_size_MHz": 4.67, "highest_NQR_line_MHz": 2.6}, "Ni2": {"Vzz_1e21_V_per_m2": 3.31, "asymmetry": 0.09, "Vzz_axis": "along b", "isotope": "61Ni", "quadrupole_coupling_size_MHz": 13.0, "highest_NQR_line_MHz": 6.5}, "Si1": {"Vzz_1e21_V_per_m2": -1.33, "asymmetry": 0.36}, "Si2": {"Vzz_1e21_V_per_m2": 0.81, "asymmetry": 0.93}}}, "structure": {"cell": {"a": 4.074, "b": 4.354, "c": 23.355}, "sites": [["Sr", "2a", 0, 0, 0], ["Sr", "4j", 0.5, 0, 0.1484], ["Ni", "4i", 0, 0, 0.2483], ["Ni", "4j", 0.5, 0, 0.398], ["Si", "4i", 0, 0, 0.4486], ["Si", "4j", 0.5, 0, 0.2956]], "relaxed_in": "r²SCAN", "starting_structure": "a calculated one from the Alexandria database"}, "ground_state": {"method": "r²SCAN", "program": "our DFT code", "energy_above_hull_meV_per_atom": 94, "magnetic_order": "none"}, "notes_on_the_results": {"notes": ["At Ni1, a coarser mesh of k-points changes the gradient by 6%.", "By Löwdin's projections, Ni1's d orbitals hold 8.90 electrons, and dxy + dx²−y² − (dxz + dyz)/2 − dz² is −0.12, with z along the axis of Vzz; Ni2's d orbitals hold 8.91 electrons, and dxy + dx²−y² − (dxz + dyz)/2 − dz² is −0.17, with z along the axis of Vzz. These counts move charge from anions to cations, so they compare only between sites with like neighbours, and to about 0.03 electron. A positive imbalance makes Vzz more positive, but uneven p orbitals, which aren't counted, often outweigh it.", "The gradient at Ni1 and Ni2 is less sure than the known error says. In our repeats of gradients over 0.3 × 10²¹ V/m² that passed our other checks, our DFT code's and VASP's sizes differed by over a quarter at 17 of 48 sites of Ni and 12 of 44 of Ir, against 4% of all others.", "At Sr1, Sr2, Si1 and Si2, a coarser mesh of k-points may change the gradient by up to a quarter, or by 0.04 × 10²¹ V/m² where it is small.", "Where the asymmetry is near 1, Vzz's sign and axis say little."]}, "run_times": {"this_property": ["Our DFT code, r²SCAN single point with electric field gradients, 2 runs (11 atoms): 9 s (480 k-points) and 19 s (1,024 k-points) on 16 vCPUs.", "Our DFT code, r²SCAN single point (11 atoms, 480 k-points): 12 s on 16 vCPUs (AMD EPYC).", "Together these used 11 vCPU-minutes."]}}